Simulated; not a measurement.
{"formula": "BaCuF5", "space_group": "Imma", "property": "relaxed structure and formation energy", "method": {"name": "r²SCAN", "program": "dft", "known_error": "On oxides and halides in our tests, it missed measured formation enthalpies by 0.07 eV per atom and volumes by 1% on average. Its competing phases and elements may have used any of our builds. Put on one zero, their energies agreed within 0.13 meV per atom in nine of ten, but about one magnetic run in fifty ended in another state."}, "notes": ["A learned potential took the relaxation's first steps, and DFT finished it. No distortion of lower symmetry was looked for, except any that an order of spins or orbitals brings, so the crystal may be unstable against one.", "The hull is built from a list of measured and predicted phases of these elements, in the same method. Most of those were relaxed by a learned potential and then loosely by DFT, which in a few left the potential's cell as it was.", "In our tests the cohesive energies of 22 transition metals missed by 0.4 eV per atom on average, and a compound carries its elements' errors in proportion.", "A label such as F1 counts that element's sites, in the structure's order.", "The formation energy is relative to bcc Ba, fcc Cu and F₂ molecules.", "r²SCAN can choose the wrong magnetic order, or give one to a crystal that really has none."], "caution": "Some of these results are doubtful; see the notes after them.", "structure": {"cell": {"a": 7.636, "b": 7.498, "c": 7.449}, "sites": [["Ba", "4e", 0, 0.25, 0.4646], ["Cu", "4a", 0, 0, 0], ["F", "4e", 0, 0.25, 0.0639], ["F", "8f", 0.245, 0, 0], ["F", "8h", 0, 0.0433, 0.7535]], "relaxed_in": "r²SCAN", "before_relaxation": {"source": "a calculated one from the Alexandria database", "space_group": "Imma", "cell": {"a": 7.628, "b": 7.845, "c": 7.433}, "sites": [["Ba", "4e", 0, 0.25, 0.4609], ["Cu", "4a", 0, 0, 0], ["F", "4e", 0, 0.25, 0.0768], ["F", "8f", 0.2467, 0, 0], ["F", "8h", 0, 0.0456, 0.7522]]}}, "values": {"formation_energy_eV_per_atom": -2.765, "energy_above_hull_meV_per_atom": 48, "cohesive_energy_eV_per_atom": 4.24, "band_gap_eV": 1.42, "gap_is_direct": false, "least_direct_gap_eV": 1.46, "density_g_per_cm3": 4.61, "volume_Å3_per_atom": 15.23, "magnetic_order": "antiferromagnetic", "kind_of_order_is_decided_in_this_method": true, "net_moment_μB_per_formula_unit": 0.0, "dimensions_of_bonding": 3, "is_polar": false, "nearest_neighbours_Å": {"Cu–F": 1.86, "Ba–F": 2.65}, "neighbours": {"Ba": "9 F at 2.65 to 2.99 Å", "Cu": "6 F (2 at 1.86, 2 at 1.87 and 2 at 1.93 Å) [CuF₆ octahedron, angles 86 to 94°]", "F1": "2 Cu at 1.93 Å (152° apart) and 1 Ba at 2.99 Å", "F2": "1 Cu at 1.87 Å and 2 Ba at 2.72 Å", "F3": "1 Cu at 1.86 Å and 2 Ba at 2.65 and 2.73 Å"}, "shortest_distances_of_other_pairs_Å": {"Cu–Cu": 3.75, "Ba–Ba": 3.79, "Ba–Cu": 3.94}, "lowest_mixture_of_other_formulas": [{"formula": "Ba3Cu2F12", "space_group": "Pnnm", "share_of_atoms": 0.809, "formation_energy_eV_per_atom": -3.083, "structure_is_by_analogy": true}, {"formula": "CuF3", "space_group": "R-3c", "share_of_atoms": 0.191, "formation_energy_eV_per_atom": -1.662, "structure_is_from": "our own calculations"}], "energy_above_that_mixture_meV_per_atom": 48}, "notes_on_the_results": {"notes": ["Through its 9 F, Ba shares faces with 2 Ba, edges with 2 Cu, and corners with 6 Cu. Through its 6 F, Cu shares edges with 2 Ba, and corners with 6 Ba and 2 Cu (Cu–F–Cu 152°).", "Another structure of this formula, one built by analogy with a form of CuMgF₅, in space group P-1, lies 24 meV per atom below the crystal. That structure has a formation energy of −2.788 eV per atom and 14.1 Å³ per atom, and is listed with 14 atoms in its primitive cell. On its own mesh of k-points, that structure's gap is 1.2 eV in r²SCAN (a full calculation may find another magnetic order, and a gap that differs by about 1 eV).", "The band gap is indirect, from Γ to the zone-boundary point k = (0, 0.5, 0.5). The least direct gap lies at a point near k = (0.5, 0.5, 0.5). Here k is in the reciprocal axes of the conventional cell.", "Without a U, the gap in r²SCAN of a compound with moments on an open d shell can be several times too narrow."]}, "run_times": {"relaxation_and_ground_state": ["The learned potential PET-MAD, first guess at the structure, which DFT may not use (14 atoms): 15 s on 4 vCPUs (AMD EPYC).", "r²SCAN single point, 6 runs (14 atoms): from 12 s (108 k-points, light settings) to 21 s (4×4×4 k-mesh, spin-polarised) on 4 vCPUs (AMD EPYC), summing to 1.7 min.", "r²SCAN single point, 10 runs (spin-polarised): from 9 s (14 atoms, 108 k-points, light settings) to 17 s (28 atoms, 48 k-points, light settings) on 16 vCPUs (AMD EPYC), summing to 2.2 min.", "r²SCAN relaxation, 3 runs (14 atoms, spin-polarised): from 9 s (45 k-points, 6 steps) to 22 s (192 k-points, 8 steps) on 16 vCPUs (AMD EPYC), summing to 41 s.", "r²SCAN single point with band energies, 2 runs (14 atoms, 192 k-points, spin-polarised): 15 s (bands at 23 k-points) and 24 s (bands at 80 k-points) on 16 vCPUs (AMD EPYC).", "Together these used 64 vCPU-minutes."]}}